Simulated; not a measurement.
{"formula": "BaMgCoF7", "space_group": "P2_1/c", "property": "electric field gradients and quadrupole couplings", "method": {"name": "r²SCAN+U (U = 2.3 eV on Co)", "program": "dft", "known_error": "In our tests on 74 crystals, none a known magnet or with a U, 83 quadrupole couplings lay typically 10% from the measured ones, but small ones can be far off, and in four salts with nearly degenerate d orbitals Fe's Mössbauer splittings were mostly 1.6 to 3 times too large."}, "notes": ["The gradients are for atoms at rest. Vzz is the tensor's principal value of largest size. A coupling is the size of eQVzz/h, for the isotope's tabulated quadrupole moment Q (Stone, IAEA, INDC(NDS)-0833, 2021). A site's number counts its element's sites in the structure's order.", "The gradients are those of the magnetic state, whose order, uneven filling of the orbitals or slight distortion can give a site a gradient or an asymmetry that the structure's symmetry forbids. Where it makes a site's atoms differ, the largest is given. An NQR line leaves out the hyperfine field of that order, which would split it.", "The remaining notes are on the crystal's structure and ground state.", "In our tests on five chlorides and bromides, the gap in r²SCAN with a U was up to 1.5 eV too narrow. We have tested no fluoride, whose gap may be several eV too narrow.", "r²SCAN+U can choose the wrong magnetic order, or give one to a crystal that really has none."], "caution": "The crystal's structure or ground state is in some doubt; see the notes after the results.", "structure": {"cell": {"a": 5.569, "b": 9.79, "c": 9.454, "beta": 93.04}, "sites": [["Ba", "4e", 0.2334, 0.1845, 0.4989], ["Mg", "4e", 0.1965, 0.6034, 0.3105], ["Co", "4e", 0.3062, 0.6125, 0.6894], ["F", "4e", 0.0268, 0.7155, 0.752], ["F", "4e", 0.1185, 0.5408, 0.1241], ["F", "4e", 0.1262, 0.0479, 0.1302], ["F", "4e", 0.244, 0.6889, 0.5062], ["F", "4e", 0.3838, 0.5462, 0.866], ["F", "4e", 0.3858, 0.0531, 0.8745], ["F", "4e", 0.4758, 0.7173, 0.2502]], "relaxed_in": "r²SCAN+U (U = 2.3 eV on Co)", "starting_structure": "a calculated one from the Materials Project"}, "values": {"sites": {"Ba": {"Vzz_1e21_V_per_m2": -6.17, "asymmetry": 0.69, "isotope": "137Ba", "quadrupole_coupling_size_MHz": 35.2, "highest_NQR_line_MHz": 18.9}, "Mg": {"Vzz_1e21_V_per_m2": -0.86, "asymmetry": 0.18, "isotope": "25Mg", "quadrupole_coupling_size_MHz": 4.15, "highest_NQR_line_MHz": 1.24}, "Co": {"Vzz_1e21_V_per_m2": 19.6, "asymmetry": 0.04, "Vzz_axis": "towards a neighbouring F", "isotope": "59Co", "quadrupole_coupling_size_MHz": 199, "highest_NQR_line_MHz": 42.7}, "F1": {"Vzz_1e21_V_per_m2": 6.23, "asymmetry": 0.23}, "F2": {"Vzz_1e21_V_per_m2": -2.55, "asymmetry": 0.58}, "F3": {"Vzz_1e21_V_per_m2": 8.49, "asymmetry": 0.15}, "F4": {"Vzz_1e21_V_per_m2": 7.88, "asymmetry": 0.09}, "F5": {"Vzz_1e21_V_per_m2": 8.39, "asymmetry": 0.26}, "F6": {"Vzz_1e21_V_per_m2": 7.83, "asymmetry": 0.63}, "F7": {"Vzz_1e21_V_per_m2": 5.32, "asymmetry": 0.3}}}, "ground_state": {"method": "r²SCAN+U", "program": "dft", "energy_above_hull_meV_per_atom": 11, "magnetic_order": "antiferromagnetic"}, "notes_on_the_results": {"notes": ["Among the atoms of Co, Vzz lies along 2 different directions.", "By Löwdin's projections, Co's d orbitals hold 6.70 electrons, and dxy + dx²−y² − (dxz + dyz)/2 − dz² is +0.77, with z along the axis of Vzz. These counts move charge from anions to cations, so they compare only between sites with like neighbours, and to about 0.03 electron. A positive imbalance makes Vzz more positive, but uneven p orbitals, which aren't counted, often outweigh it.", "The remaining notes are on the crystal's structure and ground state.", "The electrons with a U may settle in several states, and this is the lowest that a search found in this cell."]}, "run_times": {"this_property": ["r²SCAN+U single point with electric field gradients (40 atoms, 84 k-points, spin-polarised): 2.5 min on 16 vCPUs (Intel Xeon).", "r²SCAN+U single point (40 atoms, 84 k-points, spin-polarised): 4.9 min on 16 vCPUs (Intel Xeon).", "Together these used 2.0 vCPU-hours."]}}